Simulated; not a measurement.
{"formula": "C36H16N4O2", "space_group": "P-1", "property": "band gap under pressure", "method": {"name": "r²SCAN+rVV10, from cells of slightly less and more volume with the shape and atoms relaxed, at 0 K", "program": "dft", "known_error": "In our tests of r²SCAN on nine mostly stiff crystals without moments, the gap's dE/d ln V was on average 1.0 eV from the measured one and its dE/dP 7 meV per GPa, though a soft crystal's error per GPa can be many times that."}, "notes": ["Its molecules, chains or layers are only weakly bound to one another, so the modulus, and any slope per GPa, is rough."], "caution": "Some of these results are doubtful; see the notes after them.", "values": {"gap_slope_with_pressure_meV_per_GPa": -65.3, "gap_slope_with_log_volume_eV": 0.94, "least_direct_gap_slope_with_log_volume_eV": 0.8, "hydrostatic_bulk_modulus_GPa": 14.4}, "structure": {"cell": {"a": 4.674, "b": 8.265, "c": 14.442, "alpha": 89.59, "beta": 88.86, "gamma": 74.79}, "sites": [["C", "2i", 0.0199, 0.029, 0.215], ["C", "2i", 0.0391, 0.766, 0.134], ["C", "2i", 0.1047, 0.1771, 0.2196], ["C", "2i", 0.1237, 0.9178, 0.1402], ["C", "2i", 0.1358, 0.6601, 0.0595], ["C", "2i", 0.1498, 0.2734, 0.7949], ["C", "2i", 0.1812, 0.0069, 0.7126], ["C", "2i", 0.2474, 0.7164, 0.4519], ["C", "2i", 0.2632, 0.5598, 0.4124], ["C", "2i", 0.2915, 0.2165, 0.1521], ["C", "2i", 0.3128, 0.7012, 0.9899], ["C", "2i", 0.3129, 0.9582, 0.0703], ["C", "2i", 0.408, 0.8475, 0.994], ["C", "2i", 0.3996, 0.1104, 0.0774], ["C", "2i", 0.4011, 0.8246, 0.4135], ["C", "2i", 0.4199, 0.3861, 0.708], ["C", "2i", 0.4295, 0.506, 0.3327], ["C", "2i", 0.4329, 0.2301, 0.6664], ["H", "2i", 0.0225, 0.2626, 0.2765], ["H", "2i", 0.0672, 0.545, 0.0568], ["H", "2i", 0.1182, 0.7542, 0.5149], ["H", "2i", 0.1475, 0.4768, 0.4455], ["H", "2i", 0.3502, 0.3341, 0.1585], ["H", "2i", 0.3721, 0.6172, 0.9314], ["H", "2i", 0.3899, 0.9449, 0.4442], ["H", "2i", 0.4489, 0.3825, 0.3045], ["O", "2i", 0.2824, 0.9146, 0.6479], ["N", "2i", 0.2542, 0.1592, 0.7234], ["N", "2i", 0.2457, 0.4086, 0.7876]], "relaxed_in": "r²SCAN+rVV10", "starting_structure": "a measured one from the Crystallography Open Database"}, "ground_state": {"method": "r²SCAN+rVV10", "program": "dft", "energy_above_hull_meV_per_atom": 182, "band_gap_eV": 0.81, "magnetic_order": "none"}, "notes_on_the_results": {"notes": ["With 2% less and more volume (steps of 0.02 in ln V), and the shape and atoms relaxed, the pressure changes by +0.32 and −0.26 GPa, which is a bulk modulus of 14.4 GPa. Each 1% of volume changes a by 0.25%, b by 0.20% and c by 0.46%, and the angles too.", "The r²SCAN+rVV10 gap changes by −21 meV when squeezed and by +17 meV when stretched, so dE/d ln V is 0.94 eV and dE/dP is −65.3 meV per GPa.", "The least direct gap changes by −16 meV when squeezed and by +16 meV when stretched, so its dE/d ln V is 0.80 eV and its dE/dP is −55.7 meV per GPa.", "A slope of under 1 eV in the volume is within the method's error, so even its sign is unsure.", "The remaining notes are on the crystal's structure and ground state.", "In our tests on crystals of molecules, so narrow a gap in r²SCAN+rVV10 was typically 25 to 40% narrower than HSE06's, which may itself be too narrow."]}, "run_times": {"this_property": ["r²SCAN+rVV10 relaxation in a fixed cell, 11 runs (58 atoms, 80 k-points): from 34 s (1 step) to 2.3 min (8 steps) on 16 vCPUs (Intel Xeon), summing to 16 min.", "r²SCAN+rVV10 single point with band energies, 3 runs (58 atoms, 48 k-points): from 31 s (bands at 56 k-points) to 42 s (bands at 55 k-points) on 16 vCPUs (Intel Xeon), summing to 1.8 min.", "Together these used 4.7 vCPU-hours."]}}